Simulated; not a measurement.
{"formula": "Ca2V2O7(O2)", "space_group": "C2/c", "property": "dielectric response", "method": {"name": "r²SCAN finite displacements for the vibrations and the Born charges, by forces and Berry phases, and HSE06 perturbation theory for the electronic permittivity, at 0 K, in its magnetic order", "program": "dft", "known_error": "In our tests of this method on magnetic insulators in which HSE06 gave a value, most of them with a U, the electronic permittivity was typically 5% from the measured one (12 crystals, whose mean errors reached 10%), and the static one typically 7% (15, many measured at room temperature, whose mean errors reached 21%)."}, "notes": ["Perturbation theory here doesn't take r²SCAN with spin, so the electronic permittivity is HSE06's, on the same structure.", "The indices and the reflectance, at normal incidence, hold well below the gap and above the vibrations, and the polarisability is by Clausius and Mossotti's relation. A single permittivity is a mean over directions, and the single index and the reflectance follow from the mean electronic permittivity. The principal indices are listed lowest first, and the birefringence is their spread.", "Tensors have x along a and y in the plane of a and b, and a Born tensor is that of the atom at its site's listed position, with a row for each direction of the field. An element's sites are numbered in the structure's order.", "The listed frequencies are harmonic, at Γ and transverse, with each degenerate set given once. Stability away from Γ wasn't calculated.", "The remaining notes are on the crystal's structure and ground state.", "Where the moments lie on non-metals, the gap in r²SCAN can be far narrower than a hybrid functional's.", "r²SCAN can choose the wrong magnetic order, or give one to a crystal that really has none."], "caution": "The crystal's structure or ground state is in some doubt; see the notes after the results.", "structure": {"cell": {"a": 15.507, "b": 6.539, "c": 8.465, "beta": 114.43}, "sites": [["Ca", "8f", 0.2262, 0.0899, 0.298], ["V", "8f", 0.1206, 0.3845, 0.8524], ["O", "4e", 0, 0.5373, 0.25], ["O", "8f", 0.0368, 0.0988, 0.314], ["O", "8f", 0.1459, 0.2813, 0.0459], ["O", "8f", 0.1484, 0.2214, 0.7256], ["O", "8f", 0.2002, 0.4194, 0.3922]], "relaxed_in": "r²SCAN", "starting_structure": "a calculated one from the Alexandria database"}, "values": {"static_permittivity": 7.34, "electronic_permittivity": 2.95, "ionic_permittivity": 4.39, "refractive_index": 1.72, "principal_refractive_indices": [1.663, 1.692, 1.795], "birefringence": 0.132, "reflectance_below_the_gap": 0.07, "electronic_polarisability_Å3_per_formula_unit": 18.4, "static_permittivity_tensor": [[7.71, 0, 0.5], [0, 7.09, 0], [0.5, 0, 7.23]], "electronic_permittivity_tensor": [[3.12, 0, 0.16], [0, 2.77, 0], [0.16, 0, 2.96]], "born_charges_e": [{"site": "Ca", "mean": 2.66, "tensor": [[2.53, 0.05, -0.04], [0.01, 2.77, -0.39], [0.03, -0.78, 2.69]]}, {"site": "V", "mean": 3.65, "tensor": [[4.49, -0.41, 0.52], [0.23, 2.87, 0.23], [0.47, -0.32, 3.59]]}, {"site": "O1", "mean": -2.24, "tensor": [[-4.57, 0, -2.11], [0, -0.61, 0], [-2.02, 0, -1.54]]}, {"site": "O2", "mean": -0.01, "tensor": [[-0.08, -0.01, -0.01], [-0.04, 0.03, -0.01], [-0.03, 0.02, 0.03]]}, {"site": "O3", "mean": -1.61, "tensor": [[-0.86, 0, 0.06], [-0.05, -1.12, 0.68], [0.15, 0.89, -2.84]]}, {"site": "O4", "mean": -1.7, "tensor": [[-1.89, 0.85, 0.68], [0.77, -1.89, -0.54], [0.51, -0.58, -1.31]]}, {"site": "O5", "mean": -1.88, "tensor": [[-1.9, 1.16, -0.16], [1.12, -2.35, 0.34], [-0.12, 0.17, -1.4]]}], "infrared_active_frequencies_cm-1": [47, 71, 87, 102, 103, 120, 121, 131, 155, 165, 186, 186, 200, 223, 255, 255, 261, 269, 285, 315, 345, 363, 372, 389, 403, 421, 425, 534, 757, 805, 822, 873, 905, 931, 964, 1603], "permittivity_that_each_adds": [0.01, 0.04, 0.28, 0.09, 0.19, 0.12, 0.06, 0.08, 0.03, 0.06, 0.31, 0.25, 0.0, 0.64, 0.14, 0.2, 0.23, 0.15, 0.21, 0.02, 0.04, 0.07, 0.09, 0.01, 0.02, 0.11, 0.0, 0.01, 0.47, 0.21, 0.03, 0.18, 0.01, 0.03, 0.01, 0.0], "other_optical_frequencies_cm-1": [42, 51, 71, 78, 87, 96, 97, 112, 120, 127, 139, 145, 167, 180, 192, 205, 225, 240, 251, 262, 271, 294, 294, 345, 364, 375, 389, 406, 419, 442, 549, 779, 819, 857, 859, 887, 937, 940, 1603], "highest_polar_longitudinal_frequency_cm-1": 1603}, "ground_state": {"method": "r²SCAN", "program": "dft", "energy_above_hull_meV_per_atom": 33, "magnetic_order": "antiferromagnetic", "kind_of_order_is_decided_in_this_method": false}, "notes_on_the_results": {"notes": ["Of the 4.39 that the ions add to the mean permittivity, 0.64 comes from the vibration at 223 cm⁻¹ (kinetic energy 57% Ca, 25% O and 18% V) and 0.47 from that at 757 cm⁻¹ (71% O and 29% V). The lowest vibration that adds 0.1 or more is at 87 cm⁻¹ (84% O), and adds 0.28. The polar vibrations' mean frequency, weighted by what each adds and taken over inverse squares, is 182 cm⁻¹. That leaves out those under 87 cm⁻¹, which together add only 0.04.", "The lowest optical vibration's kinetic energy is 100% O, and the highest one's 100% O.", "The structure's symmetry forbids piezoelectricity.", "For comparison, the crystal was relaxed again and calculated wholly in PBEsol, with a U of 2.4 eV on V. Its volume there is 0.1% smaller. That gives a mean electronic permittivity of 3.33 and a static one of 7.92, with the lowest vibration at 39 cm⁻¹. That relaxation, and any run in PBEsol with phonons or Berry phases, count in this record's times, but not in its values.", "The remaining notes are on the crystal's structure and ground state.", "The magnetic order is undecided, since the lowest states are too close to rank with confidence.", "The gap depends on the order: in r²SCAN and on the same k-points, another state, with a net moment of 2.0 μB per formula unit, has a gap that is 0.05 eV narrower."]}, "run_times": {"this_property": ["r²SCAN finite-difference Γ-point phonons with their ground state (26 atoms, 48 k-points, spin-polarised): 66 min on 16 vCPUs (AMD EPYC).", "r²SCAN single point with Berry-phase polarisation, 40 runs (26 atoms, 100 k-points, spin-polarised): 2.5 to 7.0 min each on 16 vCPUs, summing to 2.5 h.", "HSE06 single point (26 atoms, 15 k-points, spin-polarised): 61 s on 16 vCPUs (AMD EPYC).", "HSE06 DFPT permittivity and Born charges with their ground state (26 atoms, 15 k-points, spin-polarised): 17 min on 32 vCPUs (AMD EPYC).", "PBEsol+U single point (26 atoms, 30 k-points, spin-polarised): 71 s on 4 vCPUs (AMD EPYC).", "PBEsol+U relaxation, 2 runs (26 atoms, spin-polarised): 31 s (30 k-points, 9 steps) and 37 s (120 k-points, 2 steps) on 16 vCPUs (AMD EPYC).", "PBEsol+U single point with band energies, 3 runs (26 atoms, 120 k-points, spin-polarised): from 36 s (bands at 10 k-points) to 67 s (bands at 74 k-points) on 16 vCPUs (AMD EPYC), summing to 2.6 min.", "PBEsol+U DFPT Γ-point phonons, permittivity and Born charges with their ground state (26 atoms, 50 k-points, 72-point k-mesh for the field's response in a reduced basis, spin-polarised): 55 min on 16 vCPUs (AMD EPYC).", "Together these used 82 vCPU-hours."]}}